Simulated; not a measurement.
{"formula": "C9H14N2O2S", "space_group": "P-1", "property": "refractive index and optical absorption", "method": {"name": "r²SCAN+rVV10 by independent particles, moved to HSE06's gap, without excitons, local fields, phonons or spin–orbit coupling", "program": "dft", "known_error": "In our tests on three crystals of molecules or rare-gas atoms the refractive index was 6 to 9% too high, partly because their relaxed cells are denser than the measured ones."}, "notes": ["Local fields, which are strong in a molecule or a molecular ion, would lower the index most along its bonds, and can halve the birefringence, though they hardly changed a carbonate's.", "The onsets rest on HSE06's gap, which is too narrow in such crystals, and leave out excitons, which lower a real edge and so take back much of that error, or reverse it. In our two tests, that gap lay 0.3 and 0.4 eV above the measured edge of absorption.", "Coordinates of k are in the reciprocal axes of the conventional cell.", "The remaining notes are on the crystal's structure and ground state.", "In a crystal of molecules, the gap in r²SCAN+rVV10 was typically 35 to 45% narrower than by G₀W₀ in our tests."], "values": {"refractive_index_at_long_wavelengths": 1.77, "electronic_permittivity": 3.12, "refractive_index_at_589_nm": 1.83, "refractive_index_at_589_nm_by_polarisation": {"at 24° from b": 1.58, "at 47° from c": 1.78, "at 26° from a": 2.08}, "birefringence_at_long_wavelengths": 0.401, "birefringence_at_589_nm": 0.503, "abbe_number": 15, "onset_of_direct_absorption_at_1_per_μm_eV": 3.67, "onset_above_band_gap_eV": 0.09, "onset_of_direct_absorption_at_10_per_μm_eV": 3.68, "direct_absorption_at_589_nm_per_μm": 0, "efficiency_of_an_ideal_solar_cell_0.5_μm_thick_by_direct_absorption_percent": 0.6}, "structure": {"cell": {"a": 7.228, "b": 7.491, "c": 10.176, "alpha": 87.11, "beta": 70.86, "gamma": 72.56}, "sites": [["C", "2i", 0.0572, 0.2837, 0.3964], ["C", "2i", 0.1028, 0.1019, 0.8418], ["C", "2i", 0.1401, 0.7219, 0.5663], ["C", "2i", 0.1699, 0.6055, 0.7881], ["C", "2i", 0.1685, 0.3198, 0.2486], ["C", "2i", 0.1808, 0.2497, 0.4874], ["C", "2i", 0.2274, 0.1468, 0.7011], ["C", "2i", 0.2662, 0.7711, 0.4296], ["C", "2i", 0.3252, 0.1425, 0.1658], ["H", "2i", 0.0326, 0.7802, 0.1096], ["H", "2i", 0.0532, 0.9799, 0.8349], ["H", "2i", 0.0811, 0.4541, 0.0818], ["H", "2i", 0.1781, 0.8941, 0.3914], ["H", "2i", 0.1968, 0.0699, 0.9098], ["H", "2i", 0.2509, 0.0371, 0.1604], ["H", "2i", 0.2509, 0.4206, 0.2493], ["H", "2i", 0.2851, 0.2632, 0.7089], ["H", "2i", 0.3179, 0.6569, 0.3508], ["H", "2i", 0.3582, 0.027, 0.6481], ["H", "2i", 0.3903, 0.6825, 0.6337], ["H", "2i", 0.4019, 0.1765, 0.0602], ["H", "2i", 0.4017, 0.7957, 0.4402], ["H", "2i", 0.4414, 0.0843, 0.2154], ["O", "2i", 0.0953, 0.198, 0.6156], ["O", "2i", 0.3554, 0.2646, 0.4494], ["N", "2i", 0.0201, 0.4048, 0.1768], ["N", "2i", 0.2436, 0.6762, 0.6615], ["S", "2i", 0.3225, 0.5313, 0.8869]], "relaxed_in": "r²SCAN+rVV10", "starting_structure": "a measured one from the Crystallography Open Database"}, "ground_state": {"method": "r²SCAN+rVV10", "program": "dft", "energy_above_hull_meV_per_atom": 143, "magnetic_order": "none"}, "notes_on_the_results": {"notes": ["Every transition is moved up by 0.77 eV, which makes the least direct gap 3.67 eV, as in HSE06. The band gap in HSE06 is 3.59 eV, and without phonons nothing is absorbed between the two.", "The transition across r²SCAN+rVV10's least direct gap, at the zone-boundary point k = (0.5, 0, 0.5), is allowed: its Kane energy 2|p|²/m is 1.52 eV, as a mean over polarisations.", "Some polarisation reaches 1 per μm at 3.67 eV, and at 3.96 eV all of them do, a spread of 0.28 eV. The first polarisation lies at 30° from a and the last at 21° from b, 90° apart.", "Up to 11 eV, the mean ε₂, smoothed by 0.1 eV, has 5 peaks, of which the lowest in energy and the most prominent are 3.1 at 3.8 eV, 2.8 at 4.3 eV, 1.7 at 6.0 eV and 1.9 at 6.5 eV.", "The remaining notes are on the crystal's structure and ground state.", "Its volume ends 5% smaller than in the measured structure from which it began. The calculation leaves out thermal and zero-point expansion."]}, "run_times": {"this_property": ["HSE06 single point with band energies (56 atoms, 18 k-points, bands at 7 k-points): 37 s on 16 vCPUs (Intel Xeon).", "r²SCAN+rVV10 single point with independent-particle optics (56 atoms, 40 k-points, 205 bands, k·p interpolation between the k-points): 51 s on 16 vCPUs (AMD EPYC).", "r²SCAN+rVV10 single point with independent-particle optics (56 atoms, 40 k-points, 1 k-point for the optics, 76 empty bands): 26 s on 16 vCPUs (AMD EPYC).", "Together these used 30 vCPU-minutes."]}}